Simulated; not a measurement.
{"formula": "Y3ScSb4", "space_group": "Cmmm", "property": "Mössbauer parameters", "of": {"nucleus": "121Sb"}, "method": {"name": "r²SCAN+rVV10", "program": "dft", "known_error": "In our tests its isomer shifts missed 16 measured ones by 0.5 mm/s on average, and its quadrupole couplings missed 83 measured ones of various elements, three of them Sb's, by 10% in the median."}, "notes": ["The parameters are for atoms at rest. Velocities are for the γ ray of 37.13 keV. The coupling is eQVzz, for the ground level's tabulated quadrupole moment Q of −543 mb (Stone, IAEA, INDC(NDS)-0833, 2021). A site's number counts its element's sites in the structure's order.", "The isomer shift is against InSb, from the density at the nucleus by a straight line that is fitted to the measured shifts of 16 sites. In our tests that line put InSb itself at +0.47 mm/s, and not at zero. How well it ranks similar crystals hasn't been tested.", "Spin–orbit coupling is left out, which can move the gradients at and beside Sb. In our tests it moved some heavy elements' by next to nothing, and Bi's in Bi₂Se₃ by over half."], "structure": {"cell": {"a": 8.633, "b": 12.216, "c": 4.319}, "sites": [["Y", "2a", 0, 0, 0], ["Y", "4f", 0.25, 0.25, 0.5], ["Sc", "2b", 0.5, 0, 0], ["Sb", "4h", 0.2598, 0, 0.5], ["Sb", "4i", 0, 0.2549, 0]], "relaxed_in": "r²SCAN+rVV10", "starting_structure": "a calculated one from the Alexandria database"}, "values": {"sites": {"Sb1": {"isomer_shift_mm_per_s": 1.4, "quadrupole_coupling_mm_per_s": 1.61, "Vzz_1e21_V_per_m2": -3.68, "asymmetry": 0.09, "Vzz_axis": "along b (towards a neighbouring Y)"}, "Sb2": {"isomer_shift_mm_per_s": 1.42, "quadrupole_coupling_mm_per_s": -1.65, "Vzz_1e21_V_per_m2": 3.77, "asymmetry": 0.02, "Vzz_axis": "along b (along its bonds to Sc and Y)"}}, "mean_isomer_shift_mm_per_s": 1.41}, "ground_state": {"method": "r²SCAN+rVV10", "program": "dft", "energy_above_hull_meV_per_atom": 14, "magnetic_order": "none"}, "notes_on_the_results": {"notes": ["By Löwdin's projections, Sb1's valence shell holds 1.56 s and 4.04 p electrons, of which the p orbital along the axis of Vzz holds 1.35 electrons, and the two across it 1.34 each on average; Sb2's valence shell holds 1.54 s and 4.02 p electrons, of which the p orbital along the axis of Vzz holds 1.33 electrons, and the two across it 1.34 each on average. These counts move charge from anions to cations, so they compare only between sites with like neighbours, and to about 0.03 electron. In our tests an imbalance of under 0.2 electron followed the gradient poorly. In a few test crystals an s electron was worth about −19 mm/s of shift, and a p electron +1."]}, "run_times": {"this_property": ["r²SCAN+rVV10 single point with electric field gradients, 2 runs (8 atoms): 12 s (864 k-points) and 20 s (1,920 k-points) on 16 vCPUs (AMD EPYC).", "r²SCAN+rVV10 single point (8 atoms, 384 k-points): 36 s on 4 vCPUs (AMD EPYC).", "Together these used 11 vCPU-minutes."]}}